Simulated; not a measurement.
{"formula": "SrIrPdSi2", "space_group": "I-4m2", "property": "optical response and colour of a metal", "method": {"name": "r²SCAN", "program": "dft", "known_error": "In our tests on 21 metals, its reflectance near 633 nm missed the measured one by 4 percentage points in the median, but by 19 to 28 in copper, TiN and AuAl₂, and in an earlier test by 38 in VN."}, "notes": ["The spectrum is that of independent particles, without local fields or spin–orbit coupling. The free electrons' damping isn't calculated, but taken as 0.1 eV. The transitions between bands are smeared by 0.1 eV, and their lifetimes, which would smooth peaks and dips, are left out.", "A reflectance is a flat surface's at normal incidence, and the colour is that of its mirror reflection in daylight. They and ε are means over polarisations. The film is free-standing and has that mean ε, and the sunlight is AM1.5G. The sphere is far smaller than the wavelength, and a value for a range is a mean over photon energy. The dip is the lowest clear local minimum from 390 to 750 nm, and its place is only rough.", "The lowest plasmon is taken as the first energy at which ε₁ rises through zero with an ε₂ under 2, or under 5 if that zero is sharp. The strongest peak of energy loss can lie far higher. Over 8 eV ε₁ often grazes zero, so the plasmon can be many eV wide, and another zero could have counted. Its energy hasn't been tested against measurement."], "values": {"unscreened_plasma_energy_of_free_electrons_eV": 4.53, "least_unscreened_plasma_energy_over_polarisations_eV": 4.11, "polarisation_of_plasmon_and_onset": "across c", "lowest_plasmon_eV": 16.17, "interband_onset_eV": null, "reflectance_percent": {"450 nm": 35, "550 nm": 46, "633 nm": 56, "650 nm": 57}, "permittivity_at_633_nm": {"ε1": -5.1, "ε2": 12}, "dip_in_reflectance": {"wavelength_nm": 450, "reflectance_percent": 35}, "interband_ε2": {"0.5 eV": 51, "0.75 eV": 38, "1 eV": 31, "1.25 eV": 18, "1.5 eV": 16, "2 eV": 11, "3 eV": 8.8, "5 eV": 5.3}, "plasmonic_quality_−ε1/ε2_at_633_nm": 0.44, "colour_CIELAB": {"L*": 74, "a*": 4, "b*": 13, "C*": 13}, "sunlight_absorbed_by_an_opaque_piece_percent": 42, "daylight_through_a_10_nm_film_percent": 41, "width_of_hyperbolic_range_eV": 0.0, "absorption_of_a_small_sphere_in_water_um2_per_um3": {"400 to 700 nm": 24, "700 to 1350 nm": 6.9}, "mean_interband_ε2_from_800_to_2500_nm": 29}, "structure": {"cell": {"a": 4.183, "c": 10.357}, "sites": [["Sr", "2a", 0, 0, 0], ["Ir", "2c", 0, 0.5, 0.25], ["Pd", "2d", 0, 0.5, 0.75], ["Si", "4e", 0, 0, 0.3698]], "relaxed_in": "r²SCAN", "starting_structure": "a calculated one from the Open Quantum Materials Database"}, "ground_state": {"method": "r²SCAN", "program": "dft", "energy_above_hull_meV_per_atom": 52, "magnetic_order": "none"}, "notes_on_the_results": {"notes": ["The free electrons' plasma energy is 4.53 eV (4.7 across c and 4.1 along c). The plasmon is given for light polarised across c, where the crystal conducts best. That polarisation's ε₁ first rises through zero at 2.68 eV, but with an ε₂ of 9.1 that is too damped to count as a plasmon. The lowest zero that is sharp, or has little loss, is the plasmon at 16.17 eV.", "For light polarised across c, the ε₂ of the transitions between bands is already over 1 at 0.3 eV, the lowest energy that is looked at, so no onset is given. A clear window, in which it stays under 1 just above the plasmon, is looked for only where the plasmon lies under 5 eV.", "At 633 nm, depending on the polarisation, it reflects 57% across c and 52% along c, a contrast of 6 points by the unrounded values.", "The absorption of a small sphere of it in water has no strong, clear peak between 0.5 and 5 eV, but rises to 55 μm² per μm³ by 5 eV. The sphere's plasmon needs ε₁ near −3.5 and a small ε₂.", "From 3.49 eV to 4.38 eV, ε₁ is negative for one polarisation and positive for another, and that is the widest of several such stretches. But to count as hyperbolic it has to be larger in size than ε₂ in both, and no such range is 0.05 eV wide. Within that stretch it comes nearest at 3.64 eV, where ε is −1.0 + 8.5i across c and 3.2 + 8.3i along c."]}, "run_times": {"this_property": ["r²SCAN single point with independent-particle optics (5 atoms, 864 k-points, 71 bands, k·p interpolation between the k-points): 50 s on 4 vCPUs (AMD EPYC)."]}}